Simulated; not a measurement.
{"formula": "La2Pt4Ga3Ge", "space_group": "P-4m2", "property": "plasma frequency and Fermi velocity", "method": {"name": "r²SCAN", "program": "The DFT code and BoltzTraP2 26.3.1", "known_error": "In our tests on 28 metals, its plasma frequencies missed the measured ones by 13% in the median and were mostly too high, most of all in the magnets Fe and FeSn, at 1.7 and 2.6 times the measured."}, "notes": ["BoltzTraP2 interpolated the bands from 270 irreducible k-points. The sums over the Fermi surface are at 300 K, without spin–orbit coupling. The plasma frequency is Drude's, unscreened. All electrons are taken to have one mean free path λ, which isn't calculated. Correlations that make electrons heavier are left out."], "structure": {"cell": {"a": 4.39, "c": 10.123}, "sites": [["La", "2g", 0, 0.5, 0.2546], ["Pt", "1a", 0, 0, 0], ["Pt", "1b", 0.5, 0.5, 0], ["Pt", "2g", 0, 0.5, 0.6261], ["Ga", "1c", 0.5, 0.5, 0.5], ["Ga", "2g", 0, 0.5, 0.8731], ["Ge", "1d", 0, 0, 0.5]], "relaxed_in": "r²SCAN", "starting_structure": "a calculated one from the Alexandria database"}, "values": {"plasma_frequency_eV": 4.22, "rms_fermi_velocity_1e5_m_per_s": 5.23, "resistivity_times_mean_free_path_1e-16_ohm_m2": 14.8, "lowest_plasma_frequency_eV": 2.56, "highest_plasma_frequency_eV": 4.85, "resistivity_times_mean_free_path_along_best_axis_1e-16_ohm_m2": 11.2, "resistivity_times_mean_free_path_along_worst_axis_1e-16_ohm_m2": 40.4}, "ground_state": {"method": "r²SCAN", "program": "dft", "energy_above_hull_meV_per_atom": 0, "magnetic_order": "none"}, "notes_on_the_results": {"notes": ["The plasma frequency is 4.85 eV in the ab plane and 2.56 along c, with a root mean square of 4.22. On their own k-mesh, these sums have 0.49 states per eV and atom at the Fermi level.", "The resistivity times λ is 11.2 × 10⁻¹⁶ Ω m² in the ab plane and 40.4 along c, with a harmonic mean of 14.8."]}, "run_times": {"this_property": ["r²SCAN single point with band energies (10 atoms, 256 k-points, bands at 50 k-points): 31 s on 4 vCPUs (AMD EPYC).", "r²SCAN single point with band energies, 4 runs (10 atoms, 256 k-points): from 11 s (bands at 115 k-points) to 33 s (bands at 320 k-points) on 16 vCPUs (AMD EPYC), summing to 98 s.", "BoltzTraP2, band interpolation and Boltzmann transport, 3 runs (10 atoms, 8 bands): from 4 s (115 irreducible k-points) to 7 s (270 irreducible k-points) on 4 vCPUs, summing to 16 s.", "Together these used 29 vCPU-minutes."]}}